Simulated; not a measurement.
{"formula": "SrIr4Sn6", "space_group": "I-42m", "property": "plasma frequency and Fermi velocity", "method": {"name": "r²SCAN", "program": "The DFT code and BoltzTraP2 26.3.1", "known_error": "In our tests on 28 metals, its plasma frequencies missed the measured ones by 13% in the median and were mostly too high, most of all in the magnets Fe and FeSn, at 1.7 and 2.6 times the measured."}, "notes": ["BoltzTraP2 interpolated the bands from 102 irreducible k-points. The sums over the Fermi surface are at 300 K, without spin–orbit coupling. The plasma frequency is Drude's, unscreened. All electrons are taken to have one mean free path λ, which isn't calculated. Correlations that make electrons heavier are left out."], "values": {"plasma_frequency_eV": 2.95, "rms_fermi_velocity_1e5_m_per_s": 6.15, "resistivity_times_mean_free_path_1e-16_ohm_m2": 36.7, "lowest_plasma_frequency_eV": 1.62, "highest_plasma_frequency_eV": 3.43, "resistivity_times_mean_free_path_along_best_axis_1e-16_ohm_m2": 28.2, "resistivity_times_mean_free_path_along_worst_axis_1e-16_ohm_m2": 91.7}, "structure": {"cell": {"a": 7.044, "c": 9.684}, "sites": [["Sr", "2a", 0, 0, 0], ["Ir", "8i", 0.1793, 0.1793, 0.419], ["Sn", "4c", 0, 0.5, 0], ["Sn", "8i", 0.1694, 0.1694, 0.7002]], "relaxed_in": "r²SCAN", "starting_structure": "a calculated one, made by putting other elements into a structure from the Materials Project or the Crystallography Open Database and relaxing it with the learned potential PET-OMat"}, "ground_state": {"method": "r²SCAN", "program": "dft", "energy_above_hull_meV_per_atom": 0, "magnetic_order": "none"}, "notes_on_the_results": {"notes": ["The plasma frequency is 3.43 eV in the ab plane and 1.62 along c, with a root mean square of 2.95. On their own k-mesh, these sums have 0.19 states per eV and atom at the Fermi level.", "The resistivity times λ is 28.2 × 10⁻¹⁶ Ω m² in the ab plane and 91.7 along c, with a harmonic mean of 36.7."]}, "run_times": {"this_property": ["r²SCAN single point with band energies (11 atoms, 192 k-points, bands at 40 k-points): 29 s on 4 vCPUs (AMD EPYC).", "r²SCAN single point with band energies, 2 runs (11 atoms, 192 k-points): 24 s (bands at 102 k-points) and 42 s (bands at 320 k-points) on 16 vCPUs (AMD EPYC).", "BoltzTraP2, band interpolation and Boltzmann transport, 2 runs (11 atoms, 3 bands): 5 s (40 irreducible k-points) and 5 s (102 irreducible k-points) on 4 vCPUs (AMD EPYC).", "Together these used 20 vCPU-minutes."]}}